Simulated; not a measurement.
{"formula": "Mg14HfCu", "space_group": "Amm2", "property": "plasma frequency and Fermi velocity", "method": {"name": "r²SCAN", "program": "The DFT code and BoltzTraP2 26.3.1", "known_error": "In our tests on 28 metals, its plasma frequencies missed the measured ones by 13% in the median and were mostly too high, most of all in the magnets Fe and FeSn, at 1.7 and 2.6 times the measured."}, "notes": ["BoltzTraP2 interpolated the bands from 726 irreducible k-points. The sums over the Fermi surface are at 300 K, without spin–orbit coupling. The plasma frequency is Drude's, unscreened. All electrons are taken to have one mean free path λ, which isn't calculated. Correlations that make electrons heavier are left out."], "caution": "The crystal's structure or ground state is in some doubt; see the notes after the results.", "values": {"plasma_frequency_eV": 3.54, "rms_fermi_velocity_1e5_m_per_s": 5.22, "resistivity_times_mean_free_path_1e-16_ohm_m2": 22.3, "lowest_plasma_frequency_eV": 2.71, "highest_plasma_frequency_eV": 3.98, "resistivity_times_mean_free_path_along_best_axis_1e-16_ohm_m2": 18.4, "resistivity_times_mean_free_path_along_worst_axis_1e-16_ohm_m2": 34.9}, "structure": {"cell": {"a": 10.019, "b": 6.148, "c": 11.113}, "sites": [["Mg", "2a", 0, 0, 0], ["Mg", "2a", 0, 0, 0.4979], ["Mg", "4c", 0.2474, 0, 0.6615], ["Mg", "4c", 0.2769, 0, 0.1499], ["Mg", "4d", 0, 0.2452, 0.2488], ["Mg", "4e", 0.5, 0.2394, 0.7625], ["Mg", "8f", 0.258, 0.2489, 0.4139], ["Hf", "2b", 0.5, 0, 0.5114], ["Cu", "2b", 0.5, 0, 0.9857]], "relaxed_in": "r²SCAN", "starting_structure": "a calculated one from the Alexandria database"}, "ground_state": {"method": "r²SCAN", "program": "dft", "energy_above_hull_meV_per_atom": 85, "magnetic_order": "none"}, "notes_on_the_results": {"notes": ["The plasma frequency is 3.98 eV along c, 3.80 along b and 2.71 along a, with a root mean square of 3.54. On their own k-mesh, these sums have 0.38 states per eV and atom at the Fermi level.", "The resistivity times λ is 18.4 × 10⁻¹⁶ Ω m² along c, 19.5 along b and 34.9 along a, with a harmonic mean of 22.3.", "The remaining notes are on the crystal's structure and ground state.", "Learned potentials relaxed some other structures of this formula and put them higher, and DFT didn't calculate them, so one may still be lower."]}, "run_times": {"this_property": ["r²SCAN single point with band energies, 7 runs (16 atoms, 128 k-points): from 14 s (bands at 122 k-points) to 2.4 min (bands at 320 k-points) on 16 vCPUs, summing to 6.1 min.", "BoltzTraP2, band interpolation and Boltzmann transport, 4 runs (16 atoms, 11 bands): from 5 s (52 irreducible k-points) to 7 s (726 irreducible k-points) on 4 vCPUs (AMD EPYC), summing to 23 s.", "Together these used 99 vCPU-minutes."]}}